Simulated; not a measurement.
{"formula": "AuGa2", "space_group": "Fm-3m", "property": "surface energy and work function", "of": {"face": "(1 1 1)", "termination": "Ga, with Au at 0.88 Å beneath it as cut"}, "method": {"name": "r²SCAN on a slab", "program": "dft", "known_error": "In our r²SCAN tests, work functions were 0.2 eV too low on average and up to 0.7 (37 faces of 16 crystals), and five elements' mean surface energies within 21% of measurement; compounds' are untested."}, "notes": ["The surface stress is rough: in our test on one face of a metal, it went from 0.8 to 1.9 N/m with the mesh and the thickness.", "The cut breaks 18.6 Ga–Ga (3.05 Å) and 12.4 Au–Ga (2.64 Å) bonds per nm², for the two new faces together.", "The slab is bare and stoichiometric. A learned potential (PET-OMat) chose its cut and starting positions, from which r²SCAN relaxed it. A reconstruction may have been missed, and no other thickness was tried.", "The values leave out spin–orbit coupling."], "structure": {"cell": {"a": 6.099}, "sites": [["Au", "4a", 0, 0, 0], ["Ga", "8c", 0.25, 0.25, 0.25]], "relaxed_in": "r²SCAN", "starting_structure": "a measured one from the Crystallography Open Database", "slab": {"atoms": 12, "thickness_A": 14.1, "surface_cell": {"a": 4.31, "b": 4.31, "gamma": 120.0}}}, "values": {"surface_energy_J_per_m2": 0.75, "work_function_eV": 4.37, "tensile_surface_stress_averaged_over_directions_N_per_m": 0.7, "outer_atoms_move_out_from_slab_middle_A": {"Ga": -0.06}}, "ground_state": {"method": "r²SCAN", "program": "dft", "energy_above_hull_meV_per_atom": 0, "magnetic_order": "none"}, "run_times": {"this_property": ["The learned potential PET-OMat, first guess at the structure, which DFT may not use (3 atoms): 8 s on 4 vCPUs (AMD EPYC).", "The learned potential PET-OMat, screening and relaxations of candidate slabs, 3 runs (at most 112 atoms): from 35 s (1 face) to 83 s (7 faces) on 16 vCPUs, summing to 2.8 min.", "r²SCAN relaxation in a fixed cell, 4 runs (cell with vacuum): from 9 s (12 atoms, 81 k-points, 4 steps) to 48 s (42 atoms, 27 k-points, 4 steps) on 16 vCPUs (AMD EPYC), summing to 2.0 min.", "r²SCAN single point, 4 runs: from 19 s (12 atoms, 169 k-points, cell with vacuum) to 48 s (3 atoms, 3,627 k-points) on 4 vCPUs (AMD EPYC), summing to 2.3 min.", "r²SCAN single point, 4 runs: from 22 s (21 atoms, 117 k-points, cell with vacuum) to 72 s (42 atoms, 65 k-points, cell with vacuum) on 16 vCPUs (AMD EPYC), summing to 3.3 min.", "Together these used 2.3 vCPU-hours.", "These runs were for 4 cuts of its faces together."]}}